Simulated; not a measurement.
{"formula": "CuCdCl4", "space_group": "C2/c", "property": "Bader charges", "method": {"name": "r²SCAN+U+rVV10 (U = 3 eV on Cu), with Bader's analysis of the density", "program": "our DFT code", "known_error": "In our tests on over 100 crystals, our DFT code's and VASP's mean charges of an element differed by 0.01 e in the median, and by about 0.3 e at most, in perchlorates, where our DFT code's match a calculation with all the electrons."}, "notes": ["A Bader charge is not an oxidation state: in a salt it's usually smaller, and in an alloy it also counts how the atoms share the space.", "Our own script averages the atoms' charges, and gives any maximum of the density on a bond between two like atoms of a non-metal or metalloid to those atoms.", "The remaining notes are on the crystal's structure and ground state.", "In our tests on five chlorides and bromides, the gap in r²SCAN with a U was up to 1.5 eV too narrow.", "r²SCAN+U+rVV10 can choose the wrong magnetic order, or give one to a crystal that really has none."], "structure": {"cell": {"a": 15.305, "b": 3.785, "c": 12.596, "beta": 131.66}, "sites": [["Cu", "4a", 0, 0, 0], ["Cd", "4e", 0, 0.4846, 0.25], ["Cl", "8f", 0.1206, 0.0232, 0.9469], ["Cl", "8f", 0.1211, 0.3996, 0.1783]], "relaxed_in": "r²SCAN+U+rVV10 (U = 3 eV on Cu)", "starting_structure": "a calculated one from the Alexandria database"}, "values": {"mean_charges_e": {"Cu": 1.02, "Cd": 1.21, "Cl": -0.56}, "mean_basin_volumes_Å3": {"Cu": 11.0, "Cd": 15.7, "Cl": 27.4}}, "ground_state": {"method": "r²SCAN+U+rVV10", "program": "our DFT code", "energy_above_hull_meV_per_atom": 25, "magnetic_order": "antiferromagnetic"}, "run_times": {"this_property": ["Our DFT code, r²SCAN+U+rVV10 single point with Bader charges (24 atoms, 72 k-points, spin-polarised): 40 s on 16 vCPUs (Intel Xeon)."]}}